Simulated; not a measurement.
{"series": "Reduction of M(IV) with 2 × chloride, at a net charge of +2, to M(III), with no proton", "what_changes": "the element M", "about": "These values are gathered from the members' own records, and the series may have further members that aren't given here. A pair of members is compared in the methods that have both. The methods disagree on it if two put it in opposite orders, each by more than any stated margin, and it's otherwise too close to tell if one is within that margin. Signs are counted likewise. A percentage is null where the mean size is within the margin. Agreement between methods doesn't show that they're right.", "quantities": [{"quantity": "standard potential against the hydrogen electrode, in V, with 12 outer waters", "methods_and_checks": ["Single points in def2-TZVPD and SMD water, with any CCSD(T) in a local approximation (DLPNO) and near its basis limit, on B3LYP-D4's structures and vibrations of the lowest forms that a learned potential proposed, at 25 °C. Any CCSD(T) has ωB97M-V's outer waters. All methods share their arrangements, which scatter by about 6 kJ/mol a solute, so small differences between members may be chance. Against 76 potentials that were measured, or follow from measured constants, ωB97M-V's values with 12 outer waters were 0.20 V off on average (34% of their mean size), with a mean error of +0.12. The other methods' average misses were: PBE0-D3(BJ) 0.19, r²SCAN-D4 0.31, CCSD(T) 0.08 (on 12). Between like-charged cases that differ only in the ion or the ligand, the 104 changes were off by 35% of their measured mean size, and 96% of the 83 of 0.2 V or more had the right sign. Within one oxidation state, the 46 changes were off by 14% of their measured mean size, and 100% of the 35 of 0.2 V or more had the right sign. The check of ωB97M-V, whose marks were 0.3 V, 50% and 85%, was passed."], "members": [{"member": "Ti", "note": "[TiCl₂(H₂O)₄]²⁺ + e⁻ ⇌ [TiCl₂(H₂O)₄]⁺.", "ωB97M-V": 1.08, "PBE0-D3(BJ)": 0.84, "r²SCAN-D4": 0.26}, {"member": "Ir", "note": "[IrCl₂(H₂O)₄]²⁺ + e⁻ ⇌ [IrCl₂(H₂O)₄]⁺.", "ωB97M-V": 1.65, "PBE0-D3(BJ)": 1.36, "r²SCAN-D4": 1.04}], "agreement": {"margin": 0.05, "all methods": {"on_each_member's_sign": {"agree": 2, "disagree": 0}, "on_each_pair's_order": {"agree": 1, "disagree": 0}}, "PBE0-D3(BJ) against ωB97M-V": {"on_each_member's_sign": {"agree": 2, "disagree": 0}, "on_each_pair's_order": {"agree": 1, "disagree": 0}, "mean_difference": -0.265, "mean_absolute_difference_as_percent_of_the_mean_size": 19.4, "mean_absolute_difference_in_changes_between_members_as_percent_of_their_mean_size": 8.8}, "r²SCAN-D4 against ωB97M-V": {"on_each_member's_sign": {"agree": 2, "disagree": 0}, "on_each_pair's_order": {"agree": 1, "disagree": 0}, "mean_difference": -0.715, "mean_absolute_difference_as_percent_of_the_mean_size": 52.4, "mean_absolute_difference_in_changes_between_members_as_percent_of_their_mean_size": 36.8}}}, {"quantity": "standard potential against the hydrogen electrode, in V, with no outer waters", "methods_and_checks": ["Single points in def2-TZVPD and SMD water, with any CCSD(T) in a local approximation (DLPNO) and near its basis limit, on B3LYP-D4's structures and vibrations of the lowest forms that a learned potential proposed, at 25 °C. Each species' form was chosen by ωB97M-V, allowing for outer waters, and so needn't be its lowest without them, or in another method. Against 76 potentials that were measured, or follow from measured constants, ωB97M-V's values with no outer waters were 0.47 V off on average (83% of their mean size), with a mean error of +0.43. The other methods' average misses were: PBE0-D3(BJ) 0.36, r²SCAN-D4 0.27, LC-ωPBE-D3(BJ) 0.44, CCSD(T) 0.29 (on 12). Between like-charged cases that differ only in the ion or the ligand, the 104 changes were off by 29% of their measured mean size, and 99% of the 83 of 0.2 V or more had the right sign. Within one oxidation state, the 46 changes were off by 18% of their measured mean size, and 100% of the 35 of 0.2 V or more had the right sign. The check of ωB97M-V, whose marks were 0.3 V, 50% and 85%, was missed."], "members": [{"member": "Ti", "note": "[TiCl₂(H₂O)₄]²⁺ + e⁻ ⇌ [TiCl₂(H₂O)₄]⁺.", "ωB97M-V": 1.66, "PBE0-D3(BJ)": 1.28, "r²SCAN-D4": 0.78, "LC-ωPBE-D3(BJ)": 1.65}, {"member": "Ce", "note": "[CeCl₂(H₂O)₆]²⁺ + H₂O + e⁻ ⇌ [CeCl₂(H₂O)₇]⁺.", "ωB97M-V": 2.33, "PBE0-D3(BJ)": 2.02, "r²SCAN-D4": 1.09, "LC-ωPBE-D3(BJ)": 2.54}, {"member": "Ir", "note": "[IrCl₂(H₂O)₄]²⁺ + e⁻ ⇌ [IrCl₂(H₂O)₄]⁺.", "ωB97M-V": 2.47, "PBE0-D3(BJ)": 2.04, "r²SCAN-D4": 1.75, "LC-ωPBE-D3(BJ)": 2.23}], "agreement": {"margin": 0.05, "all methods": {"on_each_member's_sign": {"agree": 3, "disagree": 0}, "on_each_pair's_order": {"agree": 2, "disagree": 1}}, "PBE0-D3(BJ) against ωB97M-V": {"on_each_member's_sign": {"agree": 3, "disagree": 0}, "on_each_pair's_order": {"agree": 2, "disagree": 0, "too_close_to_tell": 1}, "mean_difference": -0.373, "mean_absolute_difference_as_percent_of_the_mean_size": 17.3, "mean_absolute_difference_in_changes_between_members_as_percent_of_their_mean_size": 14.8}, "r²SCAN-D4 against ωB97M-V": {"on_each_member's_sign": {"agree": 3, "disagree": 0}, "on_each_pair's_order": {"agree": 3, "disagree": 0}, "mean_difference": -0.947, "mean_absolute_difference_as_percent_of_the_mean_size": 44.0, "mean_absolute_difference_in_changes_between_members_as_percent_of_their_mean_size": 64.2}, "LC-ωPBE-D3(BJ) against ωB97M-V": {"on_each_member's_sign": {"agree": 3, "disagree": 0}, "on_each_pair's_order": {"agree": 2, "disagree": 1}, "mean_difference": -0.0133, "mean_absolute_difference_as_percent_of_the_mean_size": 7.1, "mean_absolute_difference_in_changes_between_members_as_percent_of_their_mean_size": 55.6}}}]}